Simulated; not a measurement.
{"formula": "NbNi6Cu", "space_group": "P-6m2", "property": "electric field gradients and quadrupole couplings", "method": {"name": "r²SCAN", "program": "our DFT code", "known_error": "In our tests on 74 crystals, 83 quadrupole couplings of various elements lay typically 10% from the measured ones, and within 25% four times in five, though small ones can be far off."}, "notes": ["The gradients are for atoms at rest. Vzz is the tensor's principal value of largest size. A coupling is the size of eQVzz/h, for the isotope's tabulated quadrupole moment Q (Stone, IAEA, INDC(NDS)-0833, 2021). A site's number counts its element's sites in the structure's order."], "caution": "Some of these results are doubtful; see the notes after them.", "values": {"sites": {"Nb": {"Vzz_1e21_V_per_m2": -1.61, "asymmetry": 0.0, "isotope": "93Nb", "quadrupole_coupling_size_MHz": 12.4, "highest_NQR_line_MHz": 2.07}, "Ni1": {"Vzz_1e21_V_per_m2": 4.32, "asymmetry": 0.11, "isotope": "61Ni", "quadrupole_coupling_size_MHz": 16.9, "highest_NQR_line_MHz": 8.48}, "Ni2": {"Vzz_1e21_V_per_m2": -2.97, "asymmetry": 0.24, "isotope": "61Ni", "quadrupole_coupling_size_MHz": 11.6, "highest_NQR_line_MHz": 5.86}, "Cu": {"Vzz_1e21_V_per_m2": 1.05, "asymmetry": 0.0, "Vzz_axis": "along c", "isotope": "63Cu", "quadrupole_coupling_size_MHz": 5.59, "highest_NQR_line_MHz": 2.8}}}, "structure": {"cell": {"a": 5.084, "c": 4.066}, "sites": [["Nb", "1a", 0, 0, 0], ["Ni", "3j", 0.4998, 0.5002, 0], ["Ni", "3k", 0.8272, 0.1728, 0.5], ["Cu", "1d", "1/3", "2/3", 0.5]], "relaxed_in": "r²SCAN", "starting_structure": "a calculated one from the Alexandria database"}, "ground_state": {"method": "r²SCAN", "program": "our DFT code", "energy_above_hull_meV_per_atom": 77, "magnetic_order": "none"}, "notes_on_the_results": {"notes": ["By Löwdin's projections, Cu's d orbitals hold 9.73 electrons, and dxy + dx²−y² − (dxz + dyz)/2 − dz² is +0.02, with z along the axis of Vzz. These counts move charge from anions to cations, so they compare only between sites with like neighbours, and to about 0.03 electron. A positive imbalance makes Vzz more positive, but uneven p orbitals, which aren't counted, often outweigh it.", "The gradient at Ni1 and Ni2 is less sure than the known error says. In our repeats of gradients over 0.3 × 10²¹ V/m² that passed our other checks, our DFT code's and VASP's sizes differed by over a quarter at 17 of 48 sites of Ni and 12 of 44 of Ir, against 4% of all others.", "At Nb, Ni1 and Ni2, a coarser mesh of k-points may change the gradient by up to a quarter, or by 0.04 × 10²¹ V/m² where it is small."]}, "run_times": {"this_property": ["Our DFT code, r²SCAN single point with electric field gradients (8 atoms, 5,120 k-points): 60 s on 16 vCPUs (Intel Xeon).", "Our DFT code, r²SCAN single point with electric field gradients (8 atoms, 2,704 k-points): 1.9 min on 4 vCPUs (Intel Xeon).", "Our DFT code, r²SCAN single point (8 atoms, 1,200 k-points): 94 s on 4 vCPUs (Intel Xeon).", "Together these used 30 vCPU-minutes."]}}